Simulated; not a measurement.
{"property": "binding energies and charge levels of a defect pair", "host": "wurtzite GaN", "formula": "GaN", "space_group": "P6_3mc", "defect": "P on a site of N next to an interstitial Be", "symbol": "P_N–Be_i", "method": "The defects' values and the gaps are calculated by DFT, and not measured. The main ones are the hybrid HSE06's, with r²SCAN's beside them where those were obtained. The program is the DFT code, a plane-wave PAW code, at 420 eV, with one mean-value k-point in each supercell. In every functional the cell is held at r²SCAN's lattice, and the host's sites and the distances between them are r²SCAN's. At each charge r²SCAN relaxed many starts in the small cell (sites, bonds made or broken, spins and random moves), and the best of those in the main cell. HSE06 then relaxed the best few at the charges that might be stable, with further starts where a carrier might settle on one atom. Charged cells have Kumagai and Oba's correction (Phys. Rev. B 89, 195205), by our own code, with the static permittivity. Band edges are the perfect crystal's in the same functional, a hybrid's from a coarse mesh plus r²SCAN's change to a fine one, and they aren't shifted to the measured gap. As a check of the size, r²SCAN's lowest structures were relaxed again in the large cell. There is no spin–orbit coupling, dispersion term or vibrational energy. Each run's spin is collinear and fixed. Open shells with no net spin were tried only on dangling bonds in a covalent crystal, or where some moments had turned over by themselves. Holes on separate anions were mostly tried only with parallel spins, so their net spin is undecided.", "known_error": "Against 60 measured levels of pairs, most of them in Si and none a deep one in an oxide, this method's HSE06 missed by 0.09 eV on average and by at most 0.42, so close levels or spins may be in the wrong order, and 14 of the 60 came out metastable or at or beyond a band's edge. Against 18 measured binding energies HSE06 missed by 0.21 eV on average and by at most 0.74, nearly always binding too strongly. Other functionals' values weren't checked against measurements. Levels in wide-gap oxides and nitrides are probably less sure, since they move with the share of exact exchange. The large cell moved about 95% of r²SCAN's levels and bindings by 0.09 eV or less, though it tends to move a layered host's further. Searching 61 defects again, with three times the random moves, found a lower state in HSE06 for 5 of them, by 0.2 to 0.5 eV, and at 7 of 183 stable charges.", "definitions": "The two parts are nearest neighbours of their kinds of site, and an interstitial lies beside its partner or on an atom beside it. A binding energy is the separate parts' energy less the pair's, so it's positive where they attract. At a fixed charge the parts share it in the cheapest way that their counted states allow, which may leave a hole (h⁺) or an electron (e⁻) to the crystal. At a given Fermi level each has its own stable charge, and electrons come and go at that level. A neutral defect is the lowest of its neutral state and its charged ones with their carriers given to the crystal, at the band's edge or self-trapped. Each charge has the lowest sites, shape and spin that were found for it, so a level may join states on unlike sites. Levels are thermodynamic. Stable charges, structures and unlabelled values are HSE06's. A level at or just beyond an edge is of a localised state, and may lie inside the real gap, above all where HSE06's is too narrow. Another functional's values are for the same charges, from its own valence band, and may lie outside its own gap. They're left out where no such state was obtained in it, or its lowest isn't counted. A state isn't counted if a carrier has over 30% of its weight spread on the far half of the atoms, so shallow, hydrogen-like levels are missing, and such a donor or acceptor shows as charged across the gap. Nor is one in which the host breaks down at an extreme charge, by joining its anions with more holes than the parts bring or by further atoms leaving their sites, though most that have a milder charge's shape do count, as do most pairs with v_O at +2. Such states weren't searched in full. A state's energy is its cell's less the perfect cell's, with its electrons exchanged at the valence band's top and no reservoir for its atoms. Its nearest atoms are in Å from its middle. An atom's moment is the spin in its share of the cell, which can be a neighbour's dangling bond's. A small v is a vacancy.", "notes_with_values_in_HSE06_unless_they_name_another_method": ["Some of these results are doubtful; see the notes after them."], "band_gap_eV": {"HSE06": 3.2, "r2SCAN": 2.35}, "binding_energies": {"at_fixed_charge": [{"reaction": "P_N(0) + Be_i(+2) → P_N–Be_i(+2)", "binding_eV": {"HSE06": 0.07, "r2SCAN": 0.06, "r2SCAN_in_the_large_cell": 0.06}}, {"reaction": "P_N(0) + Be_i(+2) + 2 e⁻ → P_N–Be_i(0)", "binding_eV": {"HSE06": 0.32}}], "by_fermi_level_in_HSE06": [{"fermi_level": "the valence band's top", "reaction": "P_N(+1) + Be_i(+2) + e⁻ → P_N–Be_i(+2)", "binding_eV": {"HSE06": -0.09}}, {"fermi_level": "mid-gap", "reaction": "P_N(0) + Be_i(+2) → P_N–Be_i(+2)", "binding_eV": {"HSE06": 0.07}}, {"fermi_level": "the conduction band's bottom", "reaction": "P_N(0) + Be_i(+2) + 2 e⁻ → P_N–Be_i(0)", "binding_eV": {"HSE06": 0.32}}], "between_neutral_defects_in_HSE06": {"binding_eV": {"HSE06": 0.32}, "with_their_carriers_in_the_crystal": ["Be_i(+2)"]}}, "stable_charges_in_HSE06": [2, 0], "charge_transition_levels": [{"transition": "(+2/0)", "above_valence_band_eV": {"HSE06": 3.07, "r2SCAN": 2.47, "r2SCAN_in_the_large_cell": 2.45}, "below_conduction_band_in_HSE06_eV": 0.13}], "levels_of_metastable_charges_between": [{"transition": "(+1/0)", "above_valence_band_eV": {"HSE06": 2.92, "r2SCAN": 2.37}, "below_conduction_band_in_HSE06_eV": 0.28}], "parts_alone": {"P_N": {"stable_charges_in_HSE06": [1, 0], "charge_transition_levels": [{"transition": "(+1/0)", "above_valence_band_eV": {"HSE06": 0.16, "r2SCAN": -0.08, "r2SCAN_in_the_large_cell": -0.07}, "below_conduction_band_in_HSE06_eV": 3.04}]}, "Be_i": {"stable_charges_in_HSE06": [2], "charge_transition_levels": []}}, "states": [{"method": "HSE06", "charge": 4, "stable_for_fermi_levels_eV": null, "net_spin_μB": 0, "structure": "One P lies 0.49 Å from a 4-fold site of N, with 1 N at 1.87 Å and 4 Ga at 2.21 to 2.48 Å. One Be lies between the sites, with 3 N at 1.68 to 1.70 Å and 5 Ga at 2.26 to 2.58 Å. Those two atoms are 3.16 Å apart. Of the host's other atoms, these have drawn together: Ga–N from 3.23 to 2.28 Å. Of the host's other atoms, these have drawn apart: N–Ga from 1.95 to 3.17 Å.", "energy_eV": {"HSE06": -463.761}, "of_which_Kumagai_Oba_correction_eV": 2.708}, {"method": "HSE06", "charge": 3, "stable_for_fermi_levels_eV": null, "net_spin_μB": 1, "structure": "One P lies on a 4-fold site of N, with 4 Ga at 2.23 to 2.35 Å. One Be lies between the sites, with 3 N at 1.68 to 1.70 Å and 4 Ga at 2.27 to 2.59 Å. Those two atoms are 2.93 Å apart. Its largest moments, in μB, are 0.40 on P.", "energy_eV": {"HSE06": -464.404}, "of_which_Kumagai_Oba_correction_eV": 1.716}, {"method": "HSE06", "charge": 2, "stable_for_fermi_levels_eV": [0.0, 3.07], "net_spin_μB": 0, "structure": "One P lies on a 4-fold site of N, with 4 Ga at 2.21 to 2.23 Å. One Be lies between the sites, with 3 N at 1.70 Å and 6 Ga at 2.26 to 2.59 Å. Those two atoms are 2.92 Å apart.", "energy_eV": {"HSE06": -464.908}, "of_which_Kumagai_Oba_correction_eV": 0.858, "nearest_atoms": ["P -0.78 0.45 -1.15", "Be 0.78 -0.45 1.15", "N 2.23 -1.29 1.41", "N -0.63 -1.34 1.48", "N 0.85 1.21 1.49", "Ga -0.80 -1.66 -0.51", "Ga 1.04 1.52 -0.50", "Ga -2.59 1.50 -0.42", "Ga -0.78 0.45 -3.38", "Ga -0.96 0.55 2.19", "Ga 0.83 -2.49 2.22", "Ga 2.57 0.53 2.22", "Ga 2.43 -1.40 -0.61"], "next_state_found": {"method": "HSE06", "higher_by_eV": {"HSE06": 0.08}, "net_spin_μB": 0, "structure": "One Be lies between the sites, with 2 N at 1.65 Å, 1 P at 2.04 Å and 5 Ga at 2.19 to 2.57 Å. One P lies on a 4-fold site of N, with 1 Be at 2.04 Å and 4 Ga at 2.26 to 2.27 Å. Those two atoms are 2.04 Å apart."}}, {"method": "HSE06", "charge": 1, "stable_for_fermi_levels_eV": null, "net_spin_μB": 1, "structure": "One Be lies between the sites, with 2 N at 1.72 to 1.73 Å, 1 P at 2.08 Å and 5 Ga at 2.23 to 2.42 Å. One P lies on a 4-fold site of N, with 1 Be at 2.08 Å and 4 Ga at 2.24 to 2.26 Å. Those two atoms are 2.08 Å apart. Its largest moments, in μB, are 0.34 on Be.", "energy_eV": {"HSE06": -461.689}, "of_which_Kumagai_Oba_correction_eV": 0.276}, {"method": "HSE06", "charge": 0, "stable_for_fermi_levels_eV": [3.07, 3.2], "net_spin_μB": 0, "structure": "One Ga lies between the sites, with 2 N at 1.93 to 1.94 Å, 1 Be at 2.16 Å, 2 Ga at 2.27 to 2.59 Å and 1 P at 2.29 Å. One Be lies between the sites, with 2 N at 1.54 to 1.56 Å, 2 Ga at 2.16 to 2.30 Å and 1 P at 2.23 Å. One P lies on a 4-fold site of N, with 4 Ga at 2.22 to 2.30 Å and 1 Be at 2.23 Å. A 4-fold site of Ga is empty, 1.21 Å from the Ga, 1.16 Å from the Be and 1.80 Å from the P. Of the host's other atoms, these have drawn apart: Ga–N from 1.95 to 3.10 Å.", "energy_eV": {"HSE06": -458.771}, "of_which_Kumagai_Oba_correction_eV": 0, "nearest_atoms": ["Ga -0.97 -0.26 0.72", "Be 0.59 -0.80 -0.66", "P 0.22 1.37 -0.36", "N 2.03 -1.35 -0.52", "N -0.74 -1.61 -0.64", "N 0.02 -0.33 2.39", "Ga 1.96 2.52 0.40", "Ga 0.17 1.51 -2.60", "Ga -3.23 -0.12 0.48", "Ga -1.63 2.53 0.36", "Ga 1.91 -1.30 -2.48", "N 0.25 -0.37 -3.06", "Ga -1.58 -1.26 3.04", "Ga -1.36 -1.28 -2.40"]}], "search": {"charges_tried": [-2, -1, 0, 1, 2, 3, 4], "r2SCAN_relaxations_in_the_small_cell": 375, "r2SCAN_relaxations_in_the_main_cell": 41, "HSE06_relaxations": 11}, "host_crystal": {"lattice": "relaxed in r²SCAN", "primitive_cell_Å": ["3.1830 0.0000 0.0000", "-1.5915 2.7566 0.0000", "0.0000 0.0000 5.1833"], "atoms_Å": ["Ga 0.0000 1.8377 0.0001", "Ga 1.5915 0.9189 2.5917", "N 0.0000 1.8377 1.9530", "N 1.5915 0.9189 4.5447"], "static_permittivity_in_r2SCAN_xx_yy_zz": [9.6, 9.6, 10.6], "supercells": {"small": {"atoms": 72, "nearest_image_Å": 9.9}, "main": {"atoms": 156, "nearest_image_Å": 12.6, "matrix": [[3, -1, 1], [-2, -3, 2], [1, -2, -2]], "k_point": [0.23, 0.27, 0.25]}, "large": {"atoms": 312, "nearest_image_Å": 16.4}}}, "notes_on_the_results": {"notes_with_values_in_HSE06_unless_they_name_another_method": ["P_N–Be_i(0) has more of the host's atoms off their sites than at +2, so its further carriers may be held by the rearranged host as much as by the defect."]}, "run_times": ["search of many r²SCAN relaxations, four at a time, in the small cell, 11 runs (72 to 73 atoms): 652 to 1,441 s each on 16 vCPUs (AMD EPYC).", "r²SCAN relaxation, in the main cell, 42 runs: 49 to 347 s each on 8 vCPUs (AMD EPYC, Intel Xeon).", "HSE06 band edges, in the primitive cell (4 atoms): 11 s on 32 vCPUs (AMD EPYC).", "r²SCAN band edges, in the primitive cell, 2 runs (4 atoms): 6 to 9 s each on 32 vCPUs (AMD EPYC).", "HSE06 relaxation, in the main cell, 12 runs: 6 to 17 s each on one H100.", "r²SCAN relaxation, in the large cell: 58 s on 32 vCPUs (AMD EPYC).", "r²SCAN relaxation, in the large cell, 2 runs: 6 to 7 s each on one H100."]}